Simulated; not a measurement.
{"title": "the first reaction of F₂ near the Si–Si back bond of (*Si)₂SiCl₂, on Si(111), with one Cl on each top Si atom (after 1 Cl₂)", "sort": "an etchant's first reaction at a bond", "process": "chemical etching, by neutral molecules or atoms in a vacuum, with no ions, light or solvent", "equation": "the surface + F₂(g) → F (on its neighbour Si45) + F (on the site's own Si46), with the surface's Si28–Si43 and Si45–Si46 (the named bond) parted, and Si43–Cl74 formed", "notation": "A star marks an atom that is bound to the rest of the solid, a dot a dangling bond, and (g) one molecule or atom in the gas.", "surface": "Si(111), with one Cl on each top Si atom. The surface had already been through (*Si)₃SiCl + Cl₂(g) → (*Si)₂SiCl₂ + *SiCl. Each earlier step gave the lowest such product that a search found, whatever its barrier. Cl74 also leans on Si46, at 2.6 Å, which the site's formula leaves out.", "molecules": ["F₂, fluorine"], "method": {"slab": "The slab was cut from the bulk crystal, with 3 bilayers and an H-capped back. The lowest bilayer and its H are held. For this record DFT relaxed all but the 27 held atoms of the slab's 74 (Si₅₄H₉Cl₁₁), in a periodic cell of 11.53 by 11.53 Å at 120° (1.15 nm²) that is 27.5 Å high.", "dft": "Plane-wave PAW DFT, with a cutoff of 570 eV (around which the plane waves fade out), a 2×2 mesh of k-points shifted from Γ by 0.5 and 0.5 of a step, Gaussian smearing of 0.01 eV and a dipole correction. Each gas is one molecule in a box, at the same cutoff. Structures were converged on r²SCAN+rVV10's own forces, to 0.03 eV/Å unless a doubt says otherwise, by our optimiser, in which a learned potential only chooses the next point. Each energy is then a single point with a search for lower electronic states, magnetic ones included. The values in HSE06-D3(BJ), rev-vdW-DF2 and RPBE are such single points on r²SCAN+rVV10's structures, and not those methods' own minima or saddles. RPBE has no dispersion term, so can put a state that dispersion binds, as it does a large adsorbed molecule, far too high.", "search": "Paths were searched with the potential PET-MAD (PET-MAD-S 1.6, learned from r²SCAN without spin), with D3(BJ) added. From 5 choices of reacting atoms it relaxed 112 poses with the bonds half made, tried to climb from 18 of them to saddles, and drove the bonds from 10 other starts, and found 11 paths, repeats included. The choices were of these sorts: end on; side on. 5 of the lowest paths were then tried in DFT. The record gives one that runs downhill from the gas if there is one, and otherwise the lowest, preferring those without side reactions. Each saddle has a negative curvature in DFT, and was followed down on both sides. A lower path, or another reaction altogether, may exist. Any barrier between the gas and the path's start wasn't searched for in DFT. Beside those counts, a second search from 40 new starts, with another learned potential, offered DFT no further path. Paths that begin after some other reaction were refused.", "zero_point_terms": "They are harmonic, from the vibrations of 11 atoms at and around the reacting bonds, with all the others held.", "warnings": "The optimiser's points go through the program's interface for dynamics, which can warn of a trajectory's energy whenever the search jumps to an unrelated structure. A real change of electronic state at a given structure shows against its single point, and is then listed as a doubt."}, "known_errors": ["Where 17 saddles from the same search were set against experiments, mostly for small molecules on silicon and metals, r²SCAN+rVV10's energy from the gas was off by 0.38 eV on average (70% of their mean size), and too low in 16. Against seven measured activation energies of eliminations from silanes, halodisilanes and germanes in the gas, r²SCAN+rVV10 with zero-point terms was off by 0.18 eV on average (8%), and missed our mark on the changes between like reactions (0.28 eV off, or about 100% of their mean size). On those molecules ωB97M-V (7%) and CCSD(T) (5%) met our marks. The highest step of one atom's removal didn't predict the measured activation energies of eight whole etches of Si and SiO₂, and missed our mark. Three of those, all by halogens or their atoms, had a stage for which no path to a stable product was found, and the other five were off by 0.8 eV on average (about 80%).", "In a random 44 steps with a whole barrier, a harder search from another seed moved that by a mean 0.04 eV (3%), and lowered no highest saddle by over 0.05 eV, but in two it found only a barrier 0.3 or 0.5 eV (5 or 48%) higher. Of eight with a partial or stray path, it lowered one by 1.05 eV (75% of those barriers' mean). Of 11 with no barrier, it gave a saddle in one. ", "Energies are electronic ones, extrapolated to no smearing, with no zero-point, thermal or entropy terms and no spin–orbit coupling. They hold for this slab and coverage, and the slab's size wasn't varied for this case.", "A surface that earlier steps prepared may not be in its lowest form. ", "Only this bond was searched, so the etchant may react more easily at another. "], "doubts": ["Some of these results are doubtful; see the notes after them."], "reacting_bonds": {"mechanism_searched": "A search for the cleavage of just this bond found no path from the whole etchant and surface. So this one asked only for one F–F bond's parting beside it, and the equation tells what followed.", "how_the_search_began": "side on", "bonds_to_break": ["F75–F76"], "pairs_that_the_search_drew_together": ["Si46–F75", "Si45–F76"], "bonds_free_to_break_or_stay": ["Si46–Si45"]}, "outcome": "One saddle was found on the path.", "values": [{"quantity": "barrier", "definition": "The energy of the saddle less that of the path's start.", "eV": {"r²SCAN+rVV10": 0.49, "HSE06-D3(BJ)": 0.77, "RPBE": 0.73}, "zero_point_term_to_add_eV": {"r²SCAN+rVV10": -0.03}}, {"quantity": "saddle's energy from the gas", "definition": "The energy of the saddle less that of the reactants apart. It's negative where the saddle lies below the gas's level.", "eV": {"r²SCAN+rVV10": 0.36, "HSE06-D3(BJ)": 0.75, "rev-vdW-DF2": 0.3, "RPBE": 0.81}, "agreement": "The slab's 3 methods with dispersion agree on the sign, and span 0.45 eV, or 125% of r²SCAN+rVV10's value. RPBE, without dispersion, has the same sign as r²SCAN+rVV10.", "zero_point_term_to_add_eV": {"r²SCAN+rVV10": -0.02}}, {"quantity": "reverse barrier", "definition": "The energy of the saddle less that of the path's end.", "eV": {"r²SCAN+rVV10": 8.04, "HSE06-D3(BJ)": 7.9, "rev-vdW-DF2": 7.49, "RPBE": 7.54}, "agreement": "The slab's 3 methods with dispersion span 0.55 eV, or 7% of r²SCAN+rVV10's value.", "zero_point_term_to_add_eV": {"r²SCAN+rVV10": -0.09}}, {"quantity": "largest rise", "definition": "Each method's own largest rise from one state to a later one, between the reactants and the products, among the states that it calculated. In r²SCAN+rVV10 it's from the path's start to the saddle.", "eV": {"r²SCAN+rVV10": 0.49, "HSE06-D3(BJ)": 0.77, "RPBE": 0.81}, "zero_point_term_to_add_eV": {"r²SCAN+rVV10": -0.03}}, {"quantity": "adsorption energy", "definition": "The energy of the path's start less that of the reactants apart. It's negative where the gas binds, before it reacts. Only places near the reacting sites were searched.", "eV": {"r²SCAN+rVV10": -0.12, "HSE06-D3(BJ)": -0.02, "RPBE": 0.08}, "zero_point_term_to_add_eV": {"r²SCAN+rVV10": 0.01}}, {"quantity": "reaction energy", "definition": "The energy of the path's end less that of the reactants apart. It's negative where the step releases energy. The product is the minimum in which this path ends, and may not be the lowest.", "eV": {"r²SCAN+rVV10": -7.67, "HSE06-D3(BJ)": -7.16, "rev-vdW-DF2": -7.2, "RPBE": -6.73}, "agreement": "The slab's 3 methods with dispersion agree on the sign, and span 0.51 eV, or 7% of r²SCAN+rVV10's value. RPBE, without dispersion, has the same sign as r²SCAN+rVV10.", "zero_point_term_to_add_eV": {"r²SCAN+rVV10": 0.07}}], "rate_constants": {"about": "log₁₀ of rates in s⁻¹ over one saddle at one site, by harmonic transition-state theory. Each takes its method's energies, and r²SCAN+rVV10's quantum vibrations of the atoms that the zero-point terms cover, with those under 50 cm⁻¹ raised to that. The spread is that of the methods with dispersion. It isn't the whole error, since tunnelling, other paths, anharmonic motion and the other atoms' entropy are left out. None is given where a barrier is too low for the theory, or from a molecule that the method binds by under 3kT. They haven't been checked against measurements, and aren't rates of growth or etching.", "tables": [{"of": "From the gas over the saddle. It's for a free site and an ideal gas at 1 Torr, and holds while adsorbed molecules mostly desorb again. None is given where they would mostly fill the site.", "rates": [{"celsius": 25, "log10_per_second": {"r²SCAN+rVV10": -3.0, "HSE06-D3(BJ)": -9.5, "rev-vdW-DF2": -1.8, "RPBE": -10.6}, "spread_in_decades": 7.7}, {"celsius": 250, "log10_per_second": {"r²SCAN+rVV10": -0.2, "HSE06-D3(BJ)": -3.9, "rev-vdW-DF2": 0.5, "RPBE": -4.5}, "spread_in_decades": 4.4}, {"celsius": 600, "log10_per_second": {"r²SCAN+rVV10": 1.5, "HSE06-D3(BJ)": -0.7, "rev-vdW-DF2": 1.9, "RPBE": -1.1}, "spread_in_decades": 2.6}]}, {"of": "From the path's start over the saddle. The molecule can desorb instead, so this doesn't rank gases by how readily they react.", "rates": [{"celsius": 25, "log10_per_second": {"r²SCAN+rVV10": 4.2, "HSE06-D3(BJ)": null, "rev-vdW-DF2": 5.6, "RPBE": null}}]}, {"of": "Backwards from the path's end over the saddle.", "rates": [{"celsius": 25, "log10_per_second": {"r²SCAN+rVV10": -121.4, "HSE06-D3(BJ)": -119.1, "rev-vdW-DF2": -112.2, "RPBE": -112.9}, "spread_in_decades": 9.2}, {"celsius": 250, "log10_per_second": {"r²SCAN+rVV10": -63.3, "HSE06-D3(BJ)": -62.0, "rev-vdW-DF2": -58.0, "RPBE": -58.5}, "spread_in_decades": 5.3}, {"celsius": 600, "log10_per_second": {"r²SCAN+rVV10": -32.3, "HSE06-D3(BJ)": -31.6, "rev-vdW-DF2": -29.2, "RPBE": -29.5}, "spread_in_decades": 3.1}]}]}, "notes": ["HSE06-D3(BJ)'s values are less sure, since the program warned of the path's end (dispersion reference change).", "D3's coefficients for Si switch near these structures, by a step of about 0.05 eV for each such atom, so HSE06-D3(BJ)'s values, and any that build on them, are less sure."], "states": {"about": "All of these are r²SCAN+rVV10's, unless a key names another method. An atom's number is its place in the cell, and a bonded neighbour is any atom within about 1.3 times the sum of the covalent radii, which at a saddle can be a mere contact. Energies count from the surface before the step, with any arriving gas far away. An imaginary wavenumber is from DFT's curvature along a direction that the optimiser's model gave, so its size is a lower limit. Bader's charges are left out where their basins were doubtful, and on a slab with covalent bonds between like atoms, where their signs can mislead. Löwdin's are on another scale, and are too positive by the electrons that their orbitals miss, as their mean shows. A slab's gap and edges are those of the whole thin slab at its k-points, surface states and underside included, so they aren't the material's own. Those points omit Γ, so they can overstate even the slab's gap, and serve only to compare states. Where a molecule has no bound empty level, its LUMO is a state of its box. The dipole is the whole cell's, and is positive where its positive end is on top.", "in_order": [{"state": "the surface before the step", "is": "a minimum", "lengths_Å": {"Si46–Si45": 2.42}, "bonded_neighbours_Å": {"Si45": "Si54 2.30, Si48 2.35, Si46 2.42, Si30 2.47", "Si46": "Cl64 2.05, Cl73 2.06, Cl74 2.61, Si45 2.42, Si43 2.42"}, "loewdin_charges_e": {"Si45": -0.02, "Si46": 0.63, "mean of all atoms": 0.05}, "gap_eV": {"r²SCAN+rVV10": 1.47, "HSE06-D3(BJ)": 1.9}, "band_edges_from_the_vacuum_eV": {"r²SCAN+rVV10": {"highest_filled": -6.08, "lowest_empty": -4.61}, "HSE06-D3(BJ)": {"highest_filled": -6.4, "lowest_empty": -4.51}}, "dipole_e_Å": -0.67}, {"state": "the arriving gas", "is": "a molecule of F₂", "lengths_Å": {"F75–F76": 1.4}, "bonded_neighbours_Å": {"F75": "F76 1.40", "F76": "F75 1.40"}, "loewdin_charges_e": {"F75": 0.02, "F76": 0.02, "mean of all atoms": 0.02}, "homo_lumo_gap_eV": {"r²SCAN+rVV10": 4.73, "HSE06-D3(BJ)": 7.19}}, {"state": "the path's start", "is": "a minimum", "energy_eV": -0.12, "lengths_Å": {"F75–F76": 1.41, "Si46–F75": 4.01, "Si45–F76": 5.94, "Si46–Si45": 2.42}, "bonded_neighbours_Å": {"Si45": "Si54 2.31, Si48 2.35, Si46 2.42, Si30 2.47", "Si46": "Cl64 2.05, Cl73 2.06, Cl74 2.61, Si43 2.41, Si45 2.42", "F75": "F76 1.41", "F76": "F75 1.41"}, "loewdin_charges_e": {"Si45": -0.02, "Si46": 0.63, "F75": 0.0, "F76": 0.0, "mean of all atoms": 0.05}, "gap_eV": {"r²SCAN+rVV10": 1.0, "HSE06-D3(BJ)": 1.89}, "dipole_e_Å": -0.71}, {"state": "the saddle", "is": "a saddle", "energy_eV": 0.36, "lengths_Å": {"F75–F76": 1.48, "Si46–F75": 2.69, "Si45–F76": 4.72, "Si46–Si45": 2.49}, "imaginary_wavenumber_per_cm": 165, "bonded_neighbours_Å": {"Si45": "Si54 2.31, Si48 2.37, Si46 2.49, Si30 2.51", "Si46": "Cl64 2.05, Cl73 2.06, Cl74 2.65, Si43 2.41, Si45 2.49", "F75": "F76 1.48", "F76": "F75 1.48"}, "loewdin_charges_e": {"Si45": 0.01, "Si46": 0.65, "F75": -0.08, "F76": -0.06, "mean of all atoms": 0.05}, "gap_eV": {"r²SCAN+rVV10": 0.24, "HSE06-D3(BJ)": 0.9}, "dipole_e_Å": -0.79}, {"state": "the path's end", "is": "a minimum", "energy_eV": -7.67, "lengths_Å": {"F75–F76": 2.66, "Si46–F75": 2.89, "Si45–F76": 3.88, "Si46–Si45": 4.38}, "bonded_neighbours_Å": {"Si45": "F75 1.62, Si54 2.31, Si48 2.31, Si30 2.40", "Si46": "F76 1.58, Cl73 2.03, Cl64 2.05, Si43 2.46", "F75": "Si45 1.62", "F76": "Si46 1.58"}, "loewdin_charges_e": {"Si45": 0.59, "Si46": 1.14, "F75": -0.48, "F76": -0.47, "mean of all atoms": 0.05}, "gap_eV": {"r²SCAN+rVV10": 1.39, "HSE06-D3(BJ)": 1.84}, "dipole_e_Å": -0.74, "other_bonds_since_the_reactants": "Si45–F75 and Si46–F76 formed, and Si46–Cl74 parted"}]}, "structures": {"about": "Positions in Å of the reacting groups and the atoms that hold them, with the vacuum along +z. The minima and saddles are r²SCAN+rVV10's. The slab is periodic in its plane, so two bonded atoms may be printed a cell apart.", "the path's start": "Si30 3.81 2.25 11.57; Si43 1.66 5.40 14.01; Si45 3.65 2.13 14.03; Si46 3.04 4.01 15.42; Si48 5.65 1.04 14.62; Si54 1.77 0.92 14.58; Cl64 2.17 3.48 17.20; Cl73 4.58 5.07 16.27; Cl74 4.26 4.83 13.26; F75 5.24 2.89 18.59; F76 4.96 3.87 19.56", "the saddle": "Si30 3.84 2.25 11.61; Si43 1.60 5.39 13.99; Si45 3.72 2.17 14.12; Si46 2.97 4.11 15.50; Si48 5.72 0.99 14.61; Si54 1.80 0.99 14.61; Cl64 1.86 3.76 17.19; Cl73 4.33 5.44 16.28; Cl74 4.23 4.85 13.29; F75 4.52 2.73 17.23; F76 4.80 3.18 18.61", "the path's end": "Si30 3.83 2.28 11.51; Si43 1.76 5.52 14.60; Si45 3.83 1.92 13.89; Si46 2.49 4.86 16.85; Si48 5.80 0.91 14.55; Si54 1.85 0.92 14.54; Cl64 1.58 5.79 18.43; Cl73 4.48 5.03 17.18; Cl74 3.93 5.08 13.60; F75 3.85 3.03 15.07; F76 2.14 3.33 17.08"}, "notes_on_the_results": {"doubts": ["The layer is crowded, with a Cl of the reacting atom 3.05 Å from another atom's, and the energies include that strain or its relief.", "By the path's end, Si46–Cl74 parted too. The search didn't ask for that, and the energies include it.", "In the surface before the step Cl74 lies 2.2 Å under Si46, where it may not get directly from the gas.", "In the path's end Cl74 bridges Si37 and Si43, which the equation doesn't show.", "The single point of the saddle has a force of 0.14 eV/Å, where the run that made its structure had 0.03."]}, "run_times": ["search for the lowest product with the learned potential PET-MAD and D3(BJ), 2 runs (74 to 76 atoms): 164 to 251 s each on 16 vCPUs (AMD EPYC, Intel Xeon).", "r²SCAN+rVV10 relaxation, with the learned potential PET-MAD choosing the steps, 11 runs (72 to 76 atoms): 22 to 301 s each on 16 vCPUs (AMD EPYC, AMD EPYC 9755, Intel Xeon).", "r²SCAN+rVV10 single point, with a search for lower electronic states, 14 runs (72 to 76 atoms): 39 to 577 s each on 16 vCPUs (AMD EPYC, Intel Xeon).", "r²SCAN+rVV10 relaxation of a molecule in the DFT code, with the learned potential PET-MAD choosing the steps, 2 runs (2 atoms): 10 to 16 s each on 8 vCPUs (AMD EPYC).", "r²SCAN+rVV10 single point of a molecule in the DFT code, with a search for lower electronic states, 2 runs (2 atoms): 13 to 18 s each on 8 vCPUs (AMD EPYC).", "relaxations with the learned potential PET-MAD and D3(BJ) (74 atoms): 126 s on 8 vCPUs (AMD EPYC).", "search for the step's paths with the learned potential PET-MAD and D3(BJ), 2 runs (76 atoms): 1,041 to 2,077 s each on 16 vCPUs (AMD EPYC).", "starts for a second search with the learned potential PET-MAD and D3(BJ), 2 runs (76 atoms): 183 to 210 s each on 8 vCPUs (AMD EPYC, Intel Xeon).", "searches for saddles and their ends with a learned potential, and not DFT, 2 runs (76 atoms): 100 to 187 s each on one shared H100.", "r²SCAN+rVV10 search for saddles and their ends in the DFT code, with the learned potential PET-MAD choosing the steps, 2 runs (76 atoms): 3,480 to 4,428 s each on 16 vCPUs (AMD EPYC, Intel Xeon).", "rev-vdW-DF2 single point of a molecule in the DFT code, with a search for lower electronic states (2 atoms): 8 s on 8 vCPUs (AMD EPYC).", "RPBE single point of a molecule in the DFT code, with a search for lower electronic states (2 atoms): 5 s on 8 vCPUs (AMD EPYC).", "HSE06-D3(BJ) single point of a molecule in the DFT code, with a search for lower electronic states (2 atoms): 14 s on 8 vCPUs (AMD EPYC).", "ωB97M-V single point of a molecule in the DFT code, with a search for lower electronic states (2 atoms): 33 s on 8 vCPUs (AMD EPYC).", "rev-vdW-DF2 single point, with a search for lower electronic states, 3 runs (74 to 76 atoms): 54 to 86 s each on 16 vCPUs (AMD EPYC, Intel Xeon).", "RPBE single point, with a search for lower electronic states, 3 runs (74 to 76 atoms): 51 to 137 s each on 16 vCPUs (AMD EPYC, Intel Xeon).", "HSE06-D3(BJ) single point, with a search for lower electronic states (74 atoms): 443 s on 16 vCPUs (Intel Xeon).", "ωB97M-V single point, with a search for lower electronic states, 2 runs (74 to 76 atoms): 48 to 49 s each on one H100.", "HSE06-D3(BJ) single point, with a search for lower electronic states, 2 runs (76 atoms): 18 to 20 s each on one H100.", "r²SCAN+rVV10 force constants by finite differences in the DFT code, 6 runs (74 to 76 atoms): 811 to 1,236 s each on 16 vCPUs (Intel Xeon).", "r²SCAN+rVV10 force constants by finite differences in the DFT code (2 atoms): 20 s on 8 vCPUs (AMD EPYC).", "rev-vdW-DF2 single points on 3 structures in the DFT code, with a search for lower electronic states (76 atoms): 323 s on 16 vCPUs (Intel Xeon).", "RPBE single points on 3 structures in the DFT code, with a search for lower electronic states (76 atoms): 494 s on 16 vCPUs (Intel Xeon).", "HSE06-D3(BJ) single points on 3 structures in the DFT code, with a search for lower electronic states (76 atoms): 52 s on one H100.", "search for open lines to the bond with the learned potential PET-MAD and D3(BJ) (76 atoms): 385 s on 16 vCPUs (Intel Xeon).", "r²SCAN+rVV10 search for a direct attack in the DFT code, with the learned potential PET-MAD choosing the steps, 3 runs (76 atoms): 542 to 2,030 s each on 16 vCPUs (Intel Xeon).", "search for an intact product with the learned potential PET-MAD and D3(BJ) (76 atoms): 326 s on 16 vCPUs (AMD EPYC)."]}